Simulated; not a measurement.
{"formula": "PbTe", "space_group": "P6_3/mmc", "property": "dielectric response", "method": {"name": "r²SCAN perturbation theory for the field, and r²SCAN+rVV10 finite displacements for the vibrations, at 0 K", "program": "dft", "known_error": "In our tests of r²SCAN on salts of Pb or Bi, without spin–orbit coupling, the electronic permittivity was typically 26% too low where it was over 10 (6 crystals)."}, "notes": ["The indices and the reflectance, at normal incidence, hold well below the gap and above the vibrations, and the polarisability is by Clausius and Mossotti's relation. A single permittivity is a mean over directions, and the single index and the reflectance follow from the mean electronic permittivity. The principal indices are listed lowest first, and the birefringence is their spread.", "Tensors have x along a and y in the plane of a and b, and a Born tensor is that of the atom at its site's listed position, with a row for each direction of the field.", "The listed frequencies are harmonic, at Γ and transverse, with each degenerate set given once. Stability away from Γ wasn't calculated.", "The remaining notes are on the crystal's structure and ground state.", "Without spin–orbit coupling, the gap in r²SCAN+rVV10 of a compound of Pb, Bi or Po can be far wider than the real one, as it is in PbTe and Bi₂Te₃.", "With spin–orbit coupling a gap in r²SCAN+rVV10 is usually too narrow, so it needn't be nearer the real one than the gap without."], "caution": "Some of these results are doubtful; see the notes after them.", "structure": {"cell": {"a": 4.503, "c": 7.903}, "sites": [["Pb", "2a", 0, 0, 0], ["Te", "2c", "1/3", "2/3", 0.25]], "relaxed_in": "r²SCAN+rVV10", "starting_structure": "a calculated one from the Materials Project"}, "values": {"static_permittivity": null, "electronic_permittivity": 18.0, "ionic_permittivity": null, "refractive_index": 4.24, "principal_refractive_indices": [4.057, 4.057, 4.597], "birefringence": 0.541, "reflectance_below_the_gap": 0.383, "electronic_polarisability_Å3_per_formula_unit": 14.1, "static_permittivity_tensor": null, "electronic_permittivity_tensor": [[16.5, 0, 0], [0, 16.5, 0], [0, 0, 21.1]], "born_charges_e": [{"site": "Pb", "mean": 4.61, "tensor": [[3.97, 0, 0], [0, 3.97, 0], [0, 0, 5.9]]}, {"site": "Te", "mean": -4.61, "tensor": [[-3.97, 0, 0], [0, -3.97, 0], [0, 0, -5.9]]}], "infrared_active_frequencies_cm-1": [2, 69], "permittivity_that_each_adds": null, "other_optical_frequencies_cm-1": [40, 92, 102, 110], "highest_polar_longitudinal_frequency_cm-1": 122}, "measured": ["Measured on PbTe (NaCl type, Fm-3m): electronic permittivity 34.3 (8e+18 carriers per cm³, 300 K, p-type, Drude fit, infrared reflectivity).", "Measured on PbTe (NaCl type, Fm-3m): electronic permittivity 34 (4.2 K, from magnetoplasma fit, n-type, strip-line magnetoplasma spectroscopy).", "Measured on PbTe (cubic, Fm-3m): electronic permittivity 33.", "Measured on PbTe (rock salt, Fm-3m): highest zone-centre phonon 18 cm⁻¹ (5 K, optical spectroscopy).", "Measured on PbTe (rocksalt, Fm-3m): highest zone-centre phonon 31.46 cm⁻¹ (296 K, inelastic neutron scattering).", "Measured on PbTe (Fm-3m): highest zone-centre phonon 31.7 cm⁻¹ (a transverse optical mode, at 300 K).", "Measured on PbTe (Fm-3m): refractive index 5.48 (at 18520 nm).", "Measured on PbTe (Fm-3m): refractive index 5.5 (infrared, over 3.5-40 um).", "Measured on PbTe (Fm-3m): zone-centre LO phonon 114 cm⁻¹ (temperature-independent, neutron scattering and tunneling).", "Measured on PbTe (Fm-3m): zone-centre LO phonon 114 cm⁻¹ (unscreened LO frequency)."], "ground_state": {"method": "r²SCAN+rVV10", "program": "dft", "energy_above_hull_meV_per_atom": 44, "magnetic_order": "none"}, "notes_on_the_results": {"notes": ["The least direct gap is only 0.41 eV in r²SCAN+rVV10, whose gaps are usually too narrow, and spin–orbit coupling is left out, so the electronic permittivity and the figures that follow from it may be far off.", "The static permittivity is too unsure to count as a result. A polar vibration, at 2 cm⁻¹, is too near zero to tell whether the crystal would distort, since for such a vibration a real frequency under 20 cm⁻¹ can't be told from an imaginary one. As calculated, the static permittivity would be 46.4 in the plane of a and b and 103584 along c, with a mean of 34559. The polar vibrations' mean frequency, weighted by what each adds and taken over inverse squares, is only roughly 2 cm⁻¹.", "The lowest optical vibration's kinetic energy is 62% Te and 38% Pb, and the highest one's 100% Te.", "Spin–orbit coupling closes the gap in r²SCAN+rVV10, so these values, which leave it out, may be far off.", "The structure's symmetry forbids piezoelectricity.", "The remaining notes are on the crystal's structure and ground state.", "The crystal lies 44 meV per atom above another structure of this formula, a measured one (COD 9011358) in space group Fm-3m."]}, "run_times": {"this_property": ["r²SCAN+rVV10 finite-difference Γ-point phonons with their ground state, 2 runs (4 atoms): 21 s (320 k-points) and 49 s (1,352 k-points) on 16 vCPUs (Intel Xeon).", "r²SCAN DFPT permittivity and Born charges with their ground state (4 atoms, 320 k-points, further k-points of its own for the field's response): 45 s on 4 vCPUs (AMD EPYC).", "Together these used 22 vCPU-minutes."]}}